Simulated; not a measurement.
{"formula": "YFe4Al8", "space_group": "I4/mmm", "property": "plasma frequency and Fermi velocity", "method": {"name": "r²SCAN", "program": "The DFT code and BoltzTraP2 26.3.1", "known_error": "In our tests on 28 metals, its plasma frequencies missed the measured ones by 13% in the median and were mostly too high, most of all in the magnets Fe and FeSn, at 1.7 and 2.6 times the measured."}, "notes": ["BoltzTraP2 interpolated the bands from 285 irreducible k-points. The sums over the Fermi surface are at 300 K, without spin–orbit coupling. The plasma frequency is Drude's, unscreened. All electrons are taken to have one mean free path λ, which isn't calculated. Correlations that make electrons heavier are left out.", "These are the figures of the magnetic order that is given, and can change much with that order.", "The remaining notes are on the crystal's structure and ground state.", "r²SCAN can give a metal moments that are too large, or that the real one lacks, and can choose the wrong order."], "structure": {"cell": {"a": 8.719, "c": 4.997}, "sites": [["Y", "2a", 0, 0, 0], ["Fe", "8f", 0.25, 0.25, 0.25], ["Al", "8i", 0.3416, 0, 0], ["Al", "8j", 0.2775, 0.5, 0]], "relaxed_in": "r²SCAN", "starting_structure": "a calculated one from the Materials Project"}, "values": {"plasma_frequency_eV": 3.93, "rms_fermi_velocity_1e5_m_per_s": 4.27, "resistivity_times_mean_free_path_1e-16_ohm_m2": 15.4, "lowest_plasma_frequency_eV": 3.02, "highest_plasma_frequency_eV": 4.32, "resistivity_times_mean_free_path_along_best_axis_1e-16_ohm_m2": 12.8, "resistivity_times_mean_free_path_along_worst_axis_1e-16_ohm_m2": 26.0, "spin_polarisation_of_current_percent": 17}, "ground_state": {"method": "r²SCAN", "program": "dft", "energy_above_hull_meV_per_atom": 0, "magnetic_order": "ferromagnetic"}, "notes_on_the_results": {"notes": ["The plasma frequency is 4.32 eV in the ab plane and 3.02 along c, with a root mean square of 3.93.", "The resistivity times λ is 12.8 × 10⁻¹⁶ Ω m² in the ab plane and 26.0 along c, with a harmonic mean of 15.4.", "The mean plasma frequency is 3.02 eV for the majority spin and 2.53 eV for the minority spin, which add in squares. In these sums the two spins have 0.14 and 0.34 states per eV and atom, with root-mean-square velocities of 6.10 and 3.25 × 10⁵ m/s. With one relaxation time, the current's spin polarisation is 17%, in favour of the majority spin."]}, "run_times": {"this_property": ["r²SCAN single point with band energies, 5 runs (13 atoms, 500 k-points, spin-polarised): from 16 s (bands at 120 k-points) to 48 s (bands at 320 k-points) on 16 vCPUs, summing to 2.1 min.", "BoltzTraP2, band interpolation and Boltzmann transport, 3 runs (13 atoms): from 7 s (12 bands, 51 irreducible k-points) to 12 s (14 bands, 285 irreducible k-points) on 4 vCPUs (AMD EPYC), summing to 27 s.", "Together these used 36 vCPU-minutes."]}}